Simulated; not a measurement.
{"formula": "TiMnNi2Pt2Al2", "space_group": "P-4m2", "property": "electric field gradients and quadrupole couplings", "method": {"name": "r²SCAN", "program": "our DFT code", "known_error": "These runs use our DFT code's usual PAW data, as the ground state did."}, "notes": ["The gradients are for atoms at rest. Vzz is the tensor's principal value of largest size. A coupling is the size of eQVzz/h, for the isotope's tabulated quadrupole moment Q (Stone, IAEA, INDC(NDS)-0833, 2021). A site's number counts its element's sites in the structure's order.", "Spin–orbit coupling is left out, which can move the gradients at and beside Pt. In our tests it moved some heavy elements' by next to nothing, and Bi's in Bi₂Se₃ by over half.", "We haven't compared a gradient at Pt with measurement, so the known error doesn't cover it.", "The gradients are those of the magnetic state, whose order, uneven filling of the orbitals or slight distortion can give a site a gradient or an asymmetry that the structure's symmetry forbids. Where it makes a site's atoms differ, the largest is given. An NQR line leaves out the hyperfine field of that order, which would split it.", "The remaining notes are on the crystal's structure and ground state.", "r²SCAN can give a metal moments that are too large, or that the real one lacks, and can choose the wrong order."], "caution": "Some of these results are doubtful; see the notes after them.", "values": {"sites": {"Ti": {"Vzz_1e21_V_per_m2": -1.27, "asymmetry": 0.0, "isotope": "49Ti", "quadrupole_coupling_size_MHz": 7.61, "highest_NQR_line_MHz": 1.63}, "Mn": {"Vzz_1e21_V_per_m2": -0.01}, "Ni": {"Vzz_1e21_V_per_m2": 3.32, "asymmetry": 0.57, "isotope": "61Ni", "quadrupole_coupling_size_MHz": 13.0, "highest_NQR_line_MHz": 6.85}, "Pt": {"Vzz_1e21_V_per_m2": 4.81, "asymmetry": 0.49, "Vzz_axis": "at right angles to c"}, "Al1": {"Vzz_1e21_V_per_m2": 0.33, "asymmetry": 0.0, "isotope": "27Al", "quadrupole_coupling_size_MHz": 1.17, "highest_NQR_line_MHz": 0.35}, "Al2": {"Vzz_1e21_V_per_m2": -1.38, "asymmetry": 0.0, "isotope": "27Al", "quadrupole_coupling_size_MHz": 4.91, "highest_NQR_line_MHz": 1.47}}}, "structure": {"cell": {"a": 4.387, "c": 5.699}, "sites": [["Ti", "1a", 0, 0, 0], ["Mn", "1c", 0.5, 0.5, 0.5], ["Ni", "2g", 0, 0.5, 0.2544], ["Pt", "2g", 0, 0.5, 0.7578], ["Al", "1b", 0.5, 0.5, 0], ["Al", "1d", 0, 0, 0.5]], "relaxed_in": "r²SCAN", "starting_structure": "a calculated one from the Open Quantum Materials Database"}, "ground_state": {"method": "r²SCAN", "program": "our DFT code", "energy_above_hull_meV_per_atom": 24, "magnetic_order": "ferromagnetic", "kind_of_order_is_decided_in_this_method": false}, "notes_on_the_results": {"notes": ["By Löwdin's projections in our DFT code, Pt's d orbitals hold 9.00 electrons, and dxy + dx²−y² − (dxz + dyz)/2 − dz² is +0.04, with z along the axis of Vzz. These counts move charge from anions to cations, so they compare only between sites with like neighbours, and to about 0.03 electron. A positive imbalance makes Vzz more positive, but uneven p orbitals, which aren't counted, often outweigh it.", "The gradient at Pt is what is left of large parts that cancel.", "The gradient at Ni is less sure than the known error says. In our repeats of gradients over 0.3 × 10²¹ V/m² that passed our other checks, our DFT code's and VASP's sizes differed by over a quarter at 17 of 48 sites of Ni, against 4% of the sites of most other elements.", "At Ti, Mn, Ni, Al1 and Al2, a coarser mesh of k-points may change the gradient by up to a quarter, or by 0.04 × 10²¹ V/m² where it is small.", "At Mn the asymmetry comes out as 0.00, and 55Mn's coupling and highest NQR line as 0.08 and 0.024 MHz. Only Vzz is given as a value, and it shows only that the gradient is near zero, since in a metal so small a one may be mostly the k-mesh's noise.", "The remaining notes are on the crystal's structure and ground state.", "The magnetic order is undecided, since the lowest states are too close to rank with confidence."]}, "run_times": {"this_property": ["Our DFT code, r²SCAN single point with electric field gradients (8 atoms, 3,380 k-points, spin-polarised): 2.7 min on 4 vCPUs (Intel Xeon).", "Our DFT code, r²SCAN single point with electric field gradients on a coarser k-mesh as a check (8 atoms, 1,600 k-points, spin-polarised): 2.4 min on 4 vCPUs (Intel Xeon).", "Our DFT code, r²SCAN single point (8 atoms, 1,024 k-points, spin-polarised): 2.8 min on 4 vCPUs (AMD EPYC).", "Together these used 32 vCPU-minutes."]}}